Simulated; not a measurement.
{"defect": "a vacancy of O", "passivant": "H", "place": "6.5 Å into the amorphous HfO₂ from interface 1, the upper (001) face of Si under HfO₂", "stack": "HfO₂ on Si(001)", "series": ["the passivants of one O vacancy (at O140, a vacancy of O) in a stack of HfO₂ on Si(001), by the passivant", "H at the O vacancy of amorphous HfO₂ in a stack of HfO₂ on Si(001), by its depth at interface 1, the upper (001) face of Si under HfO₂"], "model": "The clean cell has 237 atoms and is 10.9 × 10.9 Å in the plane. It repeats 17 Å of Si and 14 Å of amorphous HfO₂, with no vacuum. The cell is a periodic stack of 17 Å of Si(001), at its own r²SCAN lattice in the plane, and 14 Å of amorphous HfO₂, of about 10.0 g/cm³. The channel's two faces have 24 Si–O and 4 Si–H bonds, and 2 Si–Si between their own atoms. The film has just enough oxygen to close every shell. The learned potentials NEP89 and PET-MAD melted the film and cooled it over about 160 ps, with restraints that kept the faces' chosen bonds, the layers and a small dipole, and kept it from crystallising. It was chosen from several such quenches for a clean gap and a weak field in the channel, in r²SCAN. r²SCAN made and undid 24 defects in it, to let it settle, and relaxed its atoms and its period. A real interface has many local structures, and this is only one model.", "method": "Plane-wave PAW DFT in our DFT code, with waves that fade out about a cutoff of 510 eV and end at 561, the one k-point (¼, ¼, ¼) and 0.01 eV of Gaussian smearing. The meta-GGA r²SCAN and the screened hybrid HSE06 each relaxed all the atoms, at a fixed lattice. The learned potential PET-MAD, which knows no charge, relaxed 34 starts of the bare defect and 42 with the passivant, and proposed their forms. Rough neutral single points, and then the relaxed states' orbitals, suggested which charges could be stable with the Fermi level between about -1.6 and 2.7 eV on HSE06's scale below. No charge past ±4 was tried, nor past ±2 in a cell that differs from the clean one only by an O atom or an added H. r²SCAN relaxed the likeliest forms, and any that were built by rule, with the charge +2, +1 or 0 when bare and +3, +2, +1 or 0 with the passivant. In each charge that the bare defect or the passivated one held, it also relaxed any new form among the lowest two that another learned potential found from those forms and 32 or more distortions. For the bare and the passivated defect that search had two rounds, whose starts and forms are counted together, repeats included. The second had more and other distortions, and handed up to twice as many forms to r²SCAN. At the last, a form in which the passivant had left the vacancy also counted if its charge lay at either of them. Where the passivant lay over 1.2 Å above or below the vacancy, and the fitted dipole put the charge towards that, the model of the images was centred where that dipole was least, of five points from one to the other. HSE06 relaxed the lowest of them, and further starts. Each charge's lowest state was then solved again with a free spin and a search for lower electronic states. A charge counts only if it stays at the defect, and its periodic images are removed by this study's own solution of Komsa and Pasquarello's model for layered dielectrics. The single points are only of the charges that HSE06 holds. So small a cell can't show a shallow level. A layer's band edges are calculated apart, in the same functional on a k-mesh, and lined up by the potential at its inner atoms. They are the bulk material's, and lack a thin layer's confinement, though a monolayer's are those of the lone sheet. A crystal's have r²SCAN's shift from spin–orbit coupling, which nothing else has, and a glass's lie in the tails of its bands. No energy has vibrations or temperature.", "known_errors": "Against 10 measured activation energies of H₂'s reaction with dangling bonds and of the H's loss, with zero-point terms, HSE06 was 0.35 eV off on average (16% of their size). That missed our marks, but beat predicting no change between like cases. The others' mean misses were: HISS 0.36 eV (17%), r²SCAN 0.39 eV (18%). At the Si and Ge of a channel, its barriers counted from H₂ in the gas were on average 0.33 eV too low (21%), and its energies to free an H atom 0.48 eV too high (18%). Some of the measured barriers count from H₂ dissolved in the oxide, which could move that first error by 0.1 eV (6%) either way. Those are all in Si, SiGe, SiC or SiO₂, and no other material's, passivant's or step's energy was checked. r²SCAN's anharmonic X–H stretches were on average 2.6% from 12 measured ones, some of them on free surfaces. That failed our check, as it did no better between like cases than predicting no change. Against 10 measured levels of dangling bonds at Si and SiC under SiO₂, HSE06 was 0.58 eV off on average (28% of the gap). That failed our check, as it did no better between like cases than predicting no change. On Si its +1/0 levels were on average 0.31 eV too low (28%), and its 0/−1 levels 0.13 eV too high (12%). On SiC those of a C adatom over a second-layer C, which may not be the measured centre, were 2.01 eV too high (62%). Against 46 measured levels of main-group defects in bulk crystals, placed in the middle of such stacks' channels, HSE06 gave a value for 43, and was 0.13 eV off on average (7% of the gap). That missed our marks, but beat predicting no change between like cases. Against 24 measured levels of transition metals placed likewise, HSE06 was 0.18 eV off on average (13% of the gap). That passed our check. Against 9 measured levels in insulators, which are less surely assigned, HSE06 gave a value for 7, and was 0.54 eV off on average (8% of the insulator's calculated gap), mostly too low. That missed our marks, but beat predicting no change between like cases. Against 36 measured valence offsets at insulators, HSE06 was 0.73 eV off on average (36% of their size), mostly too low. That missed our marks, but beat predicting no change between like cases. HSE06's isotropic hyperfine couplings were a median of 22% from 9 measured ones. That missed our marks, but beat predicting no change between like cases. This stack's HSE06 barrier for holes from Si into amorphous HfO₂, as a mean over its interfaces, is 0.20 eV (8%) under the median of 6 laboratories' measurements, which span 0.6 eV. This stack's HSE06 barrier for electrons from the valence edge of Si into amorphous HfO₂, as a mean over its interfaces, is 0.07 eV (2%) under one laboratory's measurement. A 4×4 k-mesh moved r²SCAN's formation energies of seven defects by up to 0.03 eV (about 1%) in a stack on Si that is 12 Å wide, and a Si vacancy's by 0.18 eV (about 5%) in one of 11 Å. The search for forms had one round unless the method says two, and it can miss a lower one, above all in a glass. After one round, a harder search put some charge over 0.1 eV lower in r²SCAN in 18 of 70 random defects, by 0.55 eV on average (19% of those formation energies) and up to 1.3. After two, a third round did so in 8 of 50 others, by 0.47 eV on average (23% of those formation energies) and up to 1.0. A state with fewer than two unpaired electrons had our DFT code's light search for lower electronic states, and its standard one lowered none of 180 such states. In 139 defects, VASP's r²SCAN levels on the same structures differed by 0.02 eV on average (0.8% of the first layer's HSE06 gap). In 73 cases drawn at random, a wider search from another seed found a passivated form over 0.1 eV lower in r²SCAN for 21, by up to 3.44 eV (74% of its binding energy). In 69 cases, VASP's r²SCAN binding energy on the same structures differed by 0.03 eV on average (0.5%).", "notes": ["In HSE06's charge +3 the passivant has left the vacancy's neighbours, and bonds only to O233. That charge's energies and levels are those of the open vacancy with the passivant beside it.", "In HSE06's charge +2 the passivant has left the vacancy's neighbours, and bonds only to O233. That charge's energies and levels are those of the open vacancy with the passivant beside it.", "The lone interstitial: In HSE06's charge +1 it brings the new bonds O131–Hf215 and O233–H238.", "At a level outside the gap of Si, one of the two charges would in time give its carrier to those bands. It stays at the defect here, since this thin cell's gap is wider or its own atoms hold it.", "Bare: No vacancy was annealed. An ionic glass can close up around an ionised one, so charge +2 may reach lower forms, which would raise its levels. In two bulk cells of amorphous IGZO, anneals gained 0.5 to 0.9 eV, though much of that may have been the glass's own ageing.", "Bare: The defect may have further levels in its own layer's wider gap, since a charge whose orbital lies in the bands of Si can't be kept on it here.", "With the passivant: The defect may have further levels in its own layer's wider gap, since a charge whose orbital lies in the bands of Si can't be kept on it here.", "With the passivant: In charge +3 it lies 6.3 Å into the amorphous HfO₂ from interface 2, the lower (001) face of Si under HfO₂.", "With the passivant: In charge +2 it lies 6.4 Å into the amorphous HfO₂ from interface 2, the lower (001) face of Si under HfO₂."], "conventions": "Edges, levels and orbitals count from each functional's own valence edge of Si, where that layer comes nearest to the bare defect, though a lone interstitial inside that layer counts from the edge at its own place. A built-in field makes that edge vary with depth, which moves any energy that changes the charge. A binding energy is what it takes to remove the passivant, and a reaction energy is negative where passivation gives energy off. An energy at an edge or at mid-gap has the Fermi level there in Si, and each defect in its lowest held charge. Atoms keep their numbers in the clean stack, added ones follow those, and z runs across the layers. Each near atom is at its periodic image nearest the defect, so a bond may cross the cell's edge. An IAO charge is an atom's charge in our DFT code's intrinsic atomic orbitals.", "band_edges_eV": {"HSE06": {"Si": {"valence": 0.0, "conduction": 1.13}, "amorphous HfO₂": {"valence": -2.39, "conduction": 3.16}}, "HISS": {"Si": {"valence": 0.0, "conduction": 1.41}, "amorphous HfO₂": {"valence": -2.72, "conduction": 3.64}}, "TASK": {"Si": {"valence": 0.0, "conduction": 1.0}, "amorphous HfO₂": {"valence": -2.12, "conduction": 3.2}}, "r²SCAN": {"Si": {"valence": 0.0, "conduction": 0.76}, "amorphous HfO₂": {"valence": -1.88, "conduction": 2.56}}, "G₀W₀ from HSE06, in the bulk crystal, on HSE06's scale, with no like correction to the defect's levels": {"known_error": "G₀W₀'s edges aren't shown to be better than the hybrids'. It has no vertex terms or vibrations, its gap of Si is 1.41 eV, or 26% over the 1.12 measured at room temperature, and a start from r²SCAN made seven crystals' gaps 6 to 15% narrower.", "Si": {"valence": -0.55, "conduction": 0.86}}}, "binding_energy_eV": {"against a free H atom": {"with both in charge +2": {"HSE06": 1.84, "HISS": 1.83, "r²SCAN": 1.85}, "with both in charge +1": {"HSE06": 3.67, "HISS": 3.77, "r²SCAN": 3.75}, "at the valence edge": {"HSE06": 2.81, "HISS": 2.7, "r²SCAN": 3.15}, "at mid-gap": {"HSE06": 3.37, "HISS": 3.41, "r²SCAN": 3.53}, "at the conduction edge": {"HSE06": 3.67, "HISS": 3.77, "r²SCAN": 3.75}}, "against interstitial H, as found at one place 6.9 Å into the amorphous HfO₂": {"at mid-gap, where HSE06 gives that the charge +1": {"r²SCAN": 1.15}, "at the conduction edge, where HSE06 gives that the charge +1": {"HSE06": 1.8, "r²SCAN": 1.75}}}, "reaction_energy_at_mid-gap_eV": {"exchanging atoms with H₂ molecules": {"HSE06": -1.11, "HISS": -1.14, "r²SCAN": -1.2}}, "effect on the gap of Si": {"bare, it has a deep level in the gap; with the passivant, it has the charge +1 across the gap, as a fixed charge or an ionised donor": ["HSE06", "HISS", "TASK", "r²SCAN"]}, "lowest_held_charges_as_the_Fermi_level_rises_through_that_gap": {"bare": {"HSE06": ["+2", "+1"], "HISS": ["+2", "+1"], "TASK": ["+2", "+1"], "r²SCAN": ["+2", "+1"]}, "passivated": {"HSE06": ["+1"], "HISS": ["+1"], "TASK": ["+1"], "r²SCAN": ["+1"]}}, "charge_transition_levels_eV": {"bare": {"+2/+1": {"HSE06": 0.87, "HISS": 1.07, "TASK": 0.68, "r²SCAN": 0.6}, "+1/0": {"HSE06": 1.37, "HISS": 1.61, "TASK": 1.26, "r²SCAN": 1.14}}}, "agreement_of_the_functionals": {"spread_of_the_binding_energy_at_mid-gap": "0.16 eV, or 5% of HSE06's binding energy", "all_give_the_reaction_with_the_elements_one_sign": true}, "bare_at_mid-gap_in_HSE06": [{"charge": "+2", "net_spin_moment_mu_B": 0, "atoms": [{"atom": "Hf190", "bonds_angstrom": {"O186": 1.99, "O231": 2.012, "O162": 2.013, "O216": 2.04, "O209": 2.041}, "iao_charge": 1.5, "iao_charge_in_the_clean_stack": 1.51}, {"atom": "Hf148", "bonds_angstrom": {"O150": 1.974, "O229": 2.062, "O188": 2.071, "O162": 2.17, "O200": 2.201, "O189": 2.322, "O226": 2.724}, "iao_charge": 1.54, "iao_charge_in_the_clean_stack": 1.54}, {"atom": "Hf171", "bonds_angstrom": {"O149": 2.023, "O144": 2.029, "O209": 2.16, "O207": 2.218, "O189": 2.241, "O232": 2.246, "O200": 2.376}, "iao_charge": 1.55, "iao_charge_in_the_clean_stack": 1.56}, {"atom": "Hf142", "bonds_angstrom": {"O191": 2.023, "O203": 2.081, "O195": 2.12, "O157": 2.143, "O173": 2.155, "O178": 2.253, "O234": 2.312}, "iao_charge": 1.51, "iao_charge_in_the_clean_stack": 1.51}, {"atom": "O172", "bonds_angstrom": {"Hf205": 2.079, "Hf130": 2.173, "Hf168": 2.174}, "bond_angles_degrees": [96.8, 127.5, 131.5], "iao_charge": -0.81, "iao_charge_in_the_clean_stack": -0.79}, {"atom": "O162", "bonds_angstrom": {"Hf190": 2.013, "Hf168": 2.161, "Hf148": 2.17}, "bond_angles_degrees": [100.9, 122.0, 133.2], "iao_charge_in_the_clean_stack": -0.81}, {"atom": "Hf170", "bonds_angstrom": {"O184": 1.985, "O216": 2.017, "O208": 2.042, "O222": 2.061, "O188": 2.197}, "iao_charge": 1.61, "iao_charge_in_the_clean_stack": 1.61}], "distances_across_the_defect_angstrom": {"Hf148–Hf171": 3.58, "Hf190–Hf171": 3.63, "Hf190–Hf148": 3.66}, "new_bonds_angstrom": {"Hf148–O226": 2.72}, "broken_bonds_angstrom": {"Hf142–O172": 3.05, "O162–Hf170": 2.89}, "largest_move_of_a_host_atom_angstrom": {"within 5 Å": 0.52, "beyond": 0.16}, "localised_orbitals": [{"eV": 1.98, "spin": "both", "filling": 0.0, "largest_shares": {"Hf148": 0.11, "Hf171": 0.09, "Hf190": 0.05, "O162": 0.04}}], "included_correction_for_periodic_images_eV": 0.16}], "passivated_in_HSE06": [{"charge": "+3", "net_spin_moment_mu_B": 0, "atoms": [{"atom": "H238", "bonds_angstrom": {"O233": 0.979}, "iao_charge": 0.37}, {"atom": "O128", "bonds_angstrom": {"Hf220": 1.952, "Hf136": 1.954}, "bond_angles_degrees": [138.3], "iao_charge": -0.73, "iao_charge_in_the_clean_stack": -0.74}, {"atom": "Hf215", "bonds_angstrom": {"O221": 2.009, "O151": 2.019, "O161": 2.085, "O158": 2.126, "O233": 2.164, "O131": 2.403}, "iao_charge": 1.62, "iao_charge_in_the_clean_stack": 1.61}, {"atom": "Hf136", "bonds_angstrom": {"O128": 1.954, "O228": 2.035, "O201": 2.069, "O200": 2.16, "O214": 2.178, "O207": 2.213}, "iao_charge": 1.53, "iao_charge_in_the_clean_stack": 1.53}, {"atom": "O233", "bonds_angstrom": {"H238": 0.979, "Hf215": 2.164, "Hf160": 2.263}, "bond_angles_degrees": [100.4, 103.1, 136.7], "iao_charge": -0.79, "iao_charge_in_the_clean_stack": -0.74}, {"atom": "Hf142", "bonds_angstrom": {"O191": 2.022, "O203": 2.09, "O195": 2.108, "O157": 2.133, "O173": 2.14, "O178": 2.221, "O234": 2.336}, "iao_charge": 1.51, "iao_charge_in_the_clean_stack": 1.51}, {"atom": "O172", "bonds_angstrom": {"Hf205": 2.098, "Hf168": 2.182, "Hf130": 2.209}, "bond_angles_degrees": [96.2, 128.2, 128.6], "iao_charge": -0.82, "iao_charge_in_the_clean_stack": -0.79}, {"atom": "Hf156", "bonds_angstrom": {"O203": 2.036, "O201": 2.043, "O176": 2.052, "O127": 2.086, "O234": 2.148, "O218": 2.212}, "iao_charge": 1.57, "iao_charge_in_the_clean_stack": 1.57}], "new_bonds_angstrom": {"O118–Hf143": 2.71, "O131–Hf215": 2.4, "Hf160–O228": 2.17, "O233–H238": 0.98}, "broken_bonds_angstrom": {"O128–Hf215": 3.21, "Hf136–O233": 2.91, "Hf142–O172": 3.17, "Hf156–O228": 3.22, "O162–Hf170": 3.0}, "largest_move_of_a_host_atom_angstrom": {"within 5 Å": 0.85}}, {"charge": "+2", "net_spin_moment_mu_B": 1, "atoms": [{"atom": "H238", "bonds_angstrom": {"O233": 0.979}, "iao_charge": 0.37}, {"atom": "Hf190", "bonds_angstrom": {"O162": 2.02, "O186": 2.037, "O209": 2.044, "O231": 2.054, "O216": 2.067}, "iao_charge": 1.37, "iao_charge_in_the_clean_stack": 1.51}, {"atom": "Hf148", "bonds_angstrom": {"O150": 2.003, "O188": 2.082, "O229": 2.092, "O162": 2.21, "O200": 2.23, "O189": 2.262}, "iao_charge": 1.41, "iao_charge_in_the_clean_stack": 1.54}, {"atom": "O128", "bonds_angstrom": {"Hf220": 1.947, "Hf136": 1.958}, "bond_angles_degrees": [135.1], "iao_charge": -0.73, "iao_charge_in_the_clean_stack": -0.74}, {"atom": "Hf215", "bonds_angstrom": {"O221": 2.003, "O151": 2.019, "O161": 2.076, "O158": 2.137, "O233": 2.147, "O131": 2.426}, "iao_charge": 1.61, "iao_charge_in_the_clean_stack": 1.61}, {"atom": "Hf136", "bonds_angstrom": {"O128": 1.958, "O228": 2.043, "O201": 2.05, "O200": 2.152, "O214": 2.18, "O207": 2.182}, "iao_charge": 1.52, "iao_charge_in_the_clean_stack": 1.53}, {"atom": "O233", "bonds_angstrom": {"H238": 0.979, "Hf215": 2.147, "Hf160": 2.257}, "bond_angles_degrees": [101.1, 104.1, 137.3], "iao_charge_in_the_clean_stack": -0.74}, {"atom": "Hf142", "bonds_angstrom": {"O191": 2.028, "O203": 2.099, "O157": 2.125, "O195": 2.129, "O173": 2.158, "O178": 2.256, "O234": 2.299}, "iao_charge": 1.51, "iao_charge_in_the_clean_stack": 1.51}], "new_bonds_angstrom": {"O118–Hf143": 2.76, "O131–Hf215": 2.43, "Hf160–O228": 2.18, "O233–H238": 0.98}, "broken_bonds_angstrom": {"O128–Hf215": 3.17, "Hf136–O233": 2.93, "Hf142–O172": 2.95, "Hf156–O228": 3.21}, "largest_move_of_a_host_atom_angstrom": {"within 5 Å": 0.84, "beyond": 0.27}, "hirshfeld_spins": {"Hf190": 0.27, "Hf148": 0.26, "Hf171": 0.19}, "hyperfine_couplings_MHz": [{"atom": "Hf190", "isotope": "Hf-177", "isotropic": 122.6, "principal_values": [112.6, 113.7, 141.4]}, {"atom": "Hf148", "isotope": "Hf-177", "isotropic": 77.8, "principal_values": [64.8, 69.0, 99.8]}, {"atom": "Hf171", "isotope": "Hf-177", "isotropic": 42.2, "principal_values": [31.9, 34.4, 60.5]}, {"atom": "O162", "isotope": "O-17", "isotropic": -8.9, "principal_values": [-16.9, -5.0, -4.7]}], "localised_orbitals": [{"eV": -0.24, "spin": "up", "filling": 1.0, "share_on_the_near_atoms": 0.5, "largest_shares": {"Hf190": 0.2, "Hf148": 0.2, "Hf171": 0.13, "H238": 0.07}}], "included_correction_for_periodic_images_eV": 0.12}, {"charge": "+1", "net_spin_moment_mu_B": 0, "atoms": [{"atom": "H238", "bonds_angstrom": {"Hf190": 2.049, "Hf148": 2.058, "Hf171": 2.182}, "bond_angles_degrees": [106.5, 107.3, 110.5], "iao_charge": -0.29}], "new_bonds_angstrom": {"Hf148–H238": 2.06, "Hf171–H238": 2.18, "Hf190–H238": 2.05}, "largest_move_of_a_host_atom_angstrom": {"within 5 Å": 0.2, "beyond": 0.13}, "included_correction_for_periodic_images_eV": 0.04, "near_atoms_angstrom": {"H238": [0.0, 0.0, 0.0], "Hf190": [-1.85, -0.79, 0.42], "Hf148": [1.18, -1.4, -0.94], "Hf171": [-0.32, 1.63, -1.41], "O200": [1.9, 0.69, -1.34], "O209": [-2.16, 0.56, -1.09], "O231": [-1.6, 0.63, 1.82], "O162": [-0.84, -2.32, -0.51], "O189": [0.06, -0.27, -2.55], "O188": [1.31, -2.39, 0.87], "O233": [1.67, 1.98, 1.4], "O232": [-1.08, 2.82, 0.38], "O216": [-1.26, -1.85, 2.08], "O207": [1.06, 3.24, -0.74], "O161": [0.6, 0.44, 3.68], "Hf215": [2.46, 2.74], "O150": [1.0, -3.07, -2.02]}}], "hydrogen's_vibrations_in_r²SCAN": {"charge": "+1", "harmonic_modes_of_its_H_with_all_other_atoms_held_per_cm": [974, 1156, 1431], "their_zero_point_energy_eV": {"H": 0.221, "D": 0.156}}, "higher_forms_with_the_passivant": {"charge +3": {"r²SCAN": [{"eV_higher": 0.1, "net_spin_moment_mu_B": 0, "new_bonds_angstrom": {"Hf160–O228": 2.18, "Hf179–O181": 2.62, "O233–H238": 0.99}, "broken_bonds_angstrom": {"Hf142–O172": 3.12, "Hf156–O228": 3.2, "O162–Hf170": 2.9}}, {"eV_higher": 0.31, "net_spin_moment_mu_B": 0, "new_bonds_angstrom": {"Hf148–O226": 2.3, "Hf179–O181": 2.61}, "broken_bonds_angstrom": {"Hf142–O172": 3.14, "O162–Hf170": 3.17}}, {"eV_higher": 0.35, "net_spin_moment_mu_B": 0, "new_bonds_angstrom": {"Hf179–O181": 2.54, "O231–H238": 0.98}, "broken_bonds_angstrom": {"Hf142–O172": 3.02}}, {"net_spin_moment_mu_B": 0, "new_bonds_angstrom": {"O159–Hf190": 2.76, "Hf179–O181": 2.6}, "broken_bonds_angstrom": {"Hf142–O172": 3.14, "O162–Hf170": 3.02}}, {"eV_higher": 1.0, "net_spin_moment_mu_B": 0, "new_bonds_angstrom": {"Hf148–O226": 2.41, "Hf148–H238": 2.24, "O159–Hf190": 2.25, "O162–H238": 0.99, "Hf170–H238": 2.31}, "broken_bonds_angstrom": {"Hf142–O172": 3.15, "O159–Hf223": 2.83, "O162–Hf170": 3.15}}]}, "charge +2": {"r²SCAN": [{"eV_higher": 0.27, "net_spin_moment_mu_B": 1, "new_bonds_angstrom": {"Hf179–O181": 2.61, "O231–H238": 0.98}}, {"net_spin_moment_mu_B": 1, "new_bonds_angstrom": {"Hf148–O226": 2.5}, "broken_bonds_angstrom": {"O162–Hf170": 2.94}}, {"eV_higher": 0.6, "net_spin_moment_mu_B": 1, "new_bonds_angstrom": {"Hf179–O181": 2.62}}]}, "charge +1": {"r²SCAN": [{"eV_higher": 2.18, "net_spin_moment_mu_B": 0, "new_bonds_angstrom": {"O118–Hf143": 2.82, "O131–Hf215": 2.42, "Hf160–O228": 2.21, "O233–H238": 0.99}, "broken_bonds_angstrom": {"O128–Hf215": 3.16, "Hf156–O228": 3.17}}, {"eV_higher": 2.32, "net_spin_moment_mu_B": 0, "new_bonds_angstrom": {"O131–Hf215": 2.48, "O233–H238": 1.0}, "broken_bonds_angstrom": {"O128–Hf215": 3.12}}, {"eV_higher": 2.39, "net_spin_moment_mu_B": 0, "new_bonds_angstrom": {"O231–H238": 1.0}}, {"eV_higher": 2.62, "net_spin_moment_mu_B": 0, "new_bonds_angstrom": {"O188–H238": 0.98}}]}}, "charges_tried_and_not_held_with_the_passivant": {"r²SCAN": {"0": "an electron lay in the stack's own empty states, wholly or in part"}}, "run_times": ["r²SCAN relaxation in our DFT code, 28 runs (236 to 238 atoms): 120 to 1,095 s each on 16 vCPUs (AMD EPYC, AMD EPYC 9755, Intel Xeon, Intel Xeon 6975P-C).", "search of the defect's forms with the learned potential PET-MAD, 6 runs (236 to 238 atoms): 136 to 403 s each on 16 vCPUs (AMD EPYC, Intel Xeon).", "r²SCAN single point with a search for lower states in our DFT code, 6 runs (236 to 238 atoms): 243 to 1,348 s each on 16 vCPUs (AMD EPYC, Intel Xeon).", "r²SCAN rough single points on the proposed forms in our DFT code, 9 runs (236 to 238 atoms): 39 to 210 s each on 16 vCPUs (AMD EPYC, Intel Xeon, Intel Xeon 6975P-C).", "relaxations with a learned potential, and not DFT, 14 runs (236 to 238 atoms): 6 to 16 s each on one shared H100.", "HSE06 relaxation in our DFT code, 7 runs (236 to 238 atoms): 544 to 2,845 s each on 16 vCPUs (AMD EPYC, Intel Xeon).", "HSE06 single point with a search for lower states in our DFT code, 6 runs (236 to 238 atoms): 1,194 to 3,691 s each on 32 vCPUs (AMD EPYC, AMD EPYC 9755, Intel Xeon).", "HSE06 relaxation in our DFT code (236 atoms): 1,872 s on 32 vCPUs (AMD EPYC 9755).", "r²SCAN relaxation in our DFT code, 23 runs (237 atoms): 13 to 28 s each on one H100.", "r²SCAN single point with a search for lower states in our DFT code, 3 runs (237 atoms): 16 to 17 s each on one H100.", "HSE06 relaxation in our DFT code, 4 runs (237 atoms): 22 to 40 s each on one H100.", "HSE06 single point with a search for lower states in our DFT code, 3 runs (237 atoms): 58 to 67 s each on one H100.", "HISS single point with a search for lower states in our DFT code, 6 runs (236 to 237 atoms): 71 to 83 s each on one H100.", "HISS single point with a search for lower states in our DFT code (237 atoms): 1,365 s on 32 vCPUs (AMD EPYC).", "TASK single point with a search for lower states in our DFT code, 6 runs (236 to 237 atoms): 17 to 27 s each on one H100.", "TASK single point with a search for lower states in our DFT code (237 atoms): 240 s on 16 vCPUs (AMD EPYC).", "r²SCAN displacements of hydrogen in our DFT code (237 atoms): 352 s on 16 vCPUs (AMD EPYC 9755)."]}